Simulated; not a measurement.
{"formula": "Cu2CdSnTe4", "space_group": "I-42m", "property": "point defect", "of": {"defect": "In on Cd's site"}, "method": {"name": "DD-RSH-CAM supercell at one k-point, with the atoms held where r²SCAN+rVV10 left them after a search in PBEsol, and corrected for its size", "program": "VASP 6.6.1, with our DFT code for the band gap and the permittivities, and pydefect 0.10.1 for the correction", "known_error": "Seventeen donors' levels were 0.19 eV from measured ones on average, but the six deeper than 0.1 eV were 0.4 off and the worst 1.7."}, "notes": ["Those differ slightly, which adds to the error of any difference between the runs, and can by itself fail a check.", "Charges from +1 to −1 were calculated, in a supercell of 48 atoms whose images lie 11.6 Å apart. There, at one mean-value k-point, away from Γ, VASP relaxed seven defect structures with PBEsol, and then, with r²SCAN+rVV10, the best at each charge that the defect held. A relaxation stops, often at its first step in the second functional, once it is predicted to gain under 4 meV more in the first or 8 meV in the second, and that gain is counted. One that runs out of steps may have up to 50 meV left. The size correction (after Kumagai and Oba) uses a static permittivity of 12.9 to 13.7 by axis, from our DFT code's perturbation theory with r²SCAN. That functional gives this crystal a direct gap of only 0.21 eV, so the permittivity is a rough one, from a coarse k-mesh that avoids the points of high symmetry.", "Only the nearest neighbours are listed, so longer bonds may be left out.", "A shallow level's depth isn't the hybrid's own, since the model takes its mass and permittivity from the study in r²SCAN.", "The remaining notes are on the crystal's structure and ground state.", "r²SCAN+rVV10 puts Cu's and Ag's filled d levels too high, so such a compound's gap is typically 0.6 to 1.1 eV too narrow, and can close.", "With spin–orbit coupling a gap in r²SCAN+rVV10 is usually too narrow, so it needn't be nearer the real one than the gap without."], "caution": "Some of these results are doubtful; see the notes after them.", "structure": {"cell": {"a": 6.218, "c": 12.299}, "sites": [["Cu", "4d", 0, 0.5, 0.25], ["Cd", "2a", 0, 0, 0], ["Sn", "2b", 0, 0, 0.5], ["Te", "8i", 0.2479, 0.2479, 0.358]], "relaxed_in": "r²SCAN+rVV10", "starting_structure": "a calculated one from the Materials Project"}, "values": {"host_band_gap_eV": 0.85, "stable_charges": [1, 0], "transition_levels": [{"charges": "+1/0", "above_valence_band_eV": 0.84, "below_conduction_band_eV": 0.02, "kind": "shallow donor"}]}, "ground_state": {"method": "r²SCAN+rVV10", "program": "our DFT code", "energy_above_hull_meV_per_atom": 12, "magnetic_order": "none"}, "notes_on_the_results": {"notes": ["VASP then ran DD-RSH-CAM on two of the defect's structures and on the perfect cell, with the atoms held. Those are the states that were stable in r²SCAN or might become so, and the hybrid hasn't tested any other charge. The valence-band top is the perfect cell's highest level, moved by r²SCAN's step from its k-point to the true top, and the gap of 0.9 eV is DD-RSH-CAM's by our DFT code. Spin–orbit coupling is left out, and may narrow that gap by up to a few tenths of an eV. DD-RSH-CAM's share of exact exchange falls from 100% at short range to 7% at long range, which is the inverse of the crystal's electronic permittivity, and is half way between at 0.4 Å. In our tests DD-RSH-CAM gives Cu₂O its measured gap, but makes those of CuCl, CuBr and CuI 0.5 to 0.8 eV too wide.", "As the Fermi level rises through the gap, the defect's charge goes from +1 to 0. (+1/0) is shallow: no deeper state of its electron was found, and a hydrogen-like model with a calculated band mass of 0.21 free-electron masses binds it by roughly 0.016 eV. No negative state was found to be stable in the gap.", "Counting from the valence-band top, the study from r²SCAN+rVV10's energies, in HSE06's gap of 0.7 eV, has (+1/0) shallow, about 0.016 eV from the conduction-band bottom by a hydrogen-like model.", "At a charge of +1, it has 4 Te at 2.82 Å, where Cd had 4 Te at 2.82 Å.", "In DD-RSH-CAM some of the charge is in a band at a charge of 0, so that state is left out.", "At a charge of −1 the extra electrons spread widely from each of the search's usual starting structures that settled in PBEsol, whose conduction band lies too low. So three distorted starting structures were relaxed again at a k-point where that band lies 0.20 eV higher. None gave a settled structure with those electrons localised in the gap. A DX centre isn't ruled out.", "These further numbers aren't settled. A state at a charge of 0 isn't counted, since some of the charge is in a band. If it is counted, then by DD-RSH-CAM's own states, at +1 and 0, (+1/0) lies 0.28 eV inside the conduction band. The energy of so spread an electron depends on the cell. At its one k-point, the perfect crystal's lowest empty level lies 0.55 eV above the conduction-band bottom, and the electron gains up to 0.12 eV by exchange with itself."]}, "run_times": {"this_property": ["Our DFT code, r²SCAN DFPT permittivity and Born charges with their ground state (8 atoms, 144 k-points, 9×9×9 k-mesh for the density and further k-points of its own for the field's response): 83 s on 16 vCPUs (AMD EPYC).", "Our DFT code, RPA@r²SCAN dielectric matrix at one q-point with its ground state (8 atoms, 4 k-points, 992 empty bands, 150 eV screening cutoff): 25 s on 16 vCPUs (AMD EPYC).", "Our DFT code, DD-RSH-CAM single point, 2 runs (8 atoms, 75 k-points): 67 s to 1.8 min each on 16 vCPUs.", "Our DFT code, DD-RSH-CAM's screened stand-in single point with band energies, 2 runs (8 atoms, 75 k-points): 77 s (bands at 3 k-points) and 97 s (bands at 2 k-points) on 16 vCPUs (AMD EPYC).", "Our DFT code, r²SCAN single point, 2 runs (8 atoms): 9 s (36 k-points) and 13 s (144 k-points) on 4 vCPUs (AMD EPYC).", "Our DFT code, r²SCAN single point with band energies, 4 runs (8 atoms): from 9 s (5×5×5 k-mesh, bands at 3 k-points) to 23 s (5×5×5 k-mesh, bands at 61 k-points) on 4 vCPUs (AMD EPYC), summing to 54 s.", "Our DFT code, HSE06 single point with band energies, 2 runs (8 atoms, 75 k-points): 79 s (bands at 2 k-points) and 1.8 min (bands at 3 k-points) on 16 vCPUs (AMD EPYC).", "Our DFT code, HSE06 single point (8 atoms, 75 k-points): 40 s on 16 vCPUs (AMD EPYC).", "Our DFT code, r²SCAN DFPT permittivity and Born charges with their ground state (8 atoms, 32 k-points): 8.8 min on 4 vCPUs (AMD EPYC).", "Our DFT code, r²SCAN DFPT Γ-point phonons with their ground state (8 atoms, 32 k-points): 29 min on 4 vCPUs (AMD EPYC).", "pydefect, finite-size charge corrections, 7 runs: 2 to 3 s each on 4 vCPUs (AMD EPYC), summing to 18 s.", "Its runs, timed or not, include those on the perfect crystal, and the semilocal search for the defect's structures."]}}